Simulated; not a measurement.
{"material": "amorphous SiO₂/largely crystalline HfO₂ with an oxide layer of 50% Nb and 50% Sn", "family": "dipole layers between amorphous silica and largely crystalline hafnia", "design": {"dopant": "Sn", "codopant": "Nb", "share": 50}, "added_cations_1e14_per_cm2": {"Nb": 3.63, "Sn": 3.63}, "method": "Learned potentials made this structure. NEP89 quenched the two films, and PET-MAD relaxed them, and then, with every mass set to 25 u, melted the middle of the stack at 5000 K, held it at 3200 K for 4.5 ps, cooled it to 1400 K in 9 ps and then to 100 K, and relaxed it. r²SCAN at 500 eV (PAW, Γ point, dipole correction) then relaxed it for up to 12 steps, towards 0.12 eV/Å. Atoms tagged 0 stayed where the potentials put them, and those tagged 2 moved as one body. The undoped stacks' and crystalline oxides' values were calculated beforehand in the DFT code, with the same PAW files. A threshold shift is the vacuum step of a blank, which is the same stack with a layer of HfO₂, less this stack's.", "check_against_measurements": "This method missed its check: for six elements, differences between mean shifts were 0.32 V off, where 0.25 was allowed and predicting no change gives 0.44. That supports a large change's direction, and not its size. The other quantities are unchecked. No measured shift was compared for Nb. No measured shift was compared for Sn.", "limits": "There is no silicon channel, gate metal or fixed charge, and the layer was put at the interface by hand. The potentials have no explicit long-range electrostatics. PET-MAD's energies favour large dipoles more than r²SCAN's do, so it probably exaggerates differences between layers. The slab's free faces can set its gap. The melt's height is fixed by an assumed volume for each oxide, which the added thickness mostly repeats.", "note": "This is one small glass. Its step scatters from glass to glass by 0.6 to 1.2 V, depending on the layer, so only the mean of many is a prediction. A state's shares are as the DFT code divides it among the atoms, and another division would give other shares.", "zero_of_the_shifts": "The blank only adds HfO₂ to HfO₂, which should shift nothing, yet its vacuum step lies 0.26 ± 0.05 V from that of the stack with no layer, for an unknown cause. So the zero of these shifts is unsure by about that much, and those from the blank were mostly more negative than the measured ones. This layer's mean shift is negative from the blank and positive from the stack with no layer, so the calculation doesn't show which way it moves a threshold.", "threshold_shift_of_all_cells_V": {"mean": -0.095, "standard_error": 0.073, "cells": 119, "mean_from_the_stack_with_no_layer": 0.182}, "r2SCAN": {"vacuum_step_hafnia_less_silica_eV": -1.973, "slab_gap_eV": 3.374, "highest_filled_state_shares": {"Si": 0.01, "O": 0.94, "Hf": 0.02, "Sn": 0.0, "Nb": 0.04}, "lowest_empty_state_shares": {"Si": 0.01, "O": 0.44, "Hf": 0.03, "Sn": 0.22, "Nb": 0.3}, "threshold_shift_V": -0.002, "largest_force_left_eV_per_angstrom": 0.113, "dopants": {"Nb": {"effective_coordination_number": 4.28, "oxygen_bond_angstrom": 1.899, "share_of_its_oxygens_on_Si": 0.28, "share_of_its_oxygens_on_Hf": 0.5}, "Sn": {"effective_coordination_number": 4.55, "oxygen_bond_angstrom": 1.985, "share_of_its_oxygens_on_Si": 0.39, "share_of_its_oxygens_on_Hf": 0.33}}, "Si_O_Si_bridges": 40, "oxygens_on_one_Si": 16, "O_O_bonds": 0}, "structure_from_the_learned_potentials": {"cell_angstrom": [10.5, 10.5, 30.0], "elements": "Si Si O O O Si O Si Si O O Si O O Si O O O O O O Si O O Si Si Si Si O O O Si O O O O Si O Si O O O O O Si O O O Si O O Si O Si O O Si O O O Si O Si O O O O O Si O Si O O O O Hf O Hf O Hf O O Hf O Hf Hf O O Hf O O O Hf O Hf O Hf O O O Hf O Hf O Hf Hf O Hf O O O O O O O O O O O O Hf O O O O Hf Hf O O Hf O O O Hf Hf Hf O Hf O O Hf O O O O Sn Sn O Nb O Sn O O O O O Nb O O O O O O O O Nb Nb O O Sn", "tags": "01101100010001111011011010111101100111011111110010010011101000001100010021211111222212222112121221111122111221211121212122121212122221222111221111111111111111111111111111", "positions_angstrom": [[5.265, 9.789, 6.444], [7.509, 5.81, 9.482], [3.544, 1.961, 12.38], [4.364, 3.748, 6.849], [9.956, 8.445, 17.885], [4.008, 0.613, 13.144], [2.082, 4.79, 7.5], [4.171, 7.804, 8.458], [0.012, 1.104, 7.171], [4.241, 8.088, 10.025], [4.382, 6.175, 8.177], [0.307, 8.926, 6.18], [2.952, 1.602, 7.654], [1.55, 8.776, 10.599], [0.173, 7.98, 10.867], [0.952, 0.26, 12.181], [0.766, 10.482, 19.009], [5.263, 8.869, 7.822], [3.423, 9.866, 12.284], [2.742, 4.378, 12.47], [6.665, 4.502, 8.97], [5.681, 8.113, 10.795], [1.8, 2.933, 9.392], [0.81, 10.486, 6.283], [2.662, 6.95, 14.565], [8.231, 9.89, 6.416], [4.071, 3.485, 12.376], [1.331, 4.848, 13.099], [6.42, 9.54, 10.656], [2.921, 8.528, 14.766], [0.596, 0.721, 8.669], [3.275, 9.821, 15.692], [5.61, 0.606, 13.186], [3.448, 6.298, 5.808], [4.139, 8.991, 5.518], [10.163, 8.158, 12.381], [2.138, 10.094, 11.312], [7.051, 2.303, 10.735], [2.056, 1.378, 8.987], [5.363, 7.704, 12.309], [9.396, 8.406, 9.949], [5.002, 3.651, 13.7], [8.593, 5.306, 10.59], [6.496, 5.128, 15.213], [10.195, 5.114, 10.483], [8.439, 0.402, 12.837], [1.498, 8.148, 5.389], [10.365, 4.466, 8.976], [0.981, 0.393, 17.426], [6.758, 9.815, 5.758], [2.825, 8.132, 7.599], [6.02, 3.284, 9.924], [8.307, 6.558, 8.269], [2.994, 7.885, 5.992], [6.558, 6.929, 10.132], [2.754, 0.521, 10.123], [5.467, 3.839, 15.239], [8.932, 0.849, 6.808], [0.543, 6.48, 10.413], [9.318, 9.075, 5.49], [3.603, 5.219, 7.069], [0.397, 2.699, 7.061], [4.455, 2.186, 7.456], [5.073, 0.924, 6.619], [4.945, 3.846, 11.041], [3.401, 0.568, 14.656], [5.297, 2.321, 8.855], [10.45, 8.149, 7.598], [1.056, 3.74, 8.169], [8.471, 3.118, 14.31], [9.045, 8.014, 8.427], [8.076, 9.159, 7.85], [2.208, 5.727, 24.552], [4.696, 9.882, 16.527], [9.204, 5.727, 24.548], [0.381, 4.764, 16.452], [4.533, 1.927, 18.263], [4.019, 5.803, 20.464], [9.911, 0.41, 16.969], [7.383, 0.489, 20.372], [9.197, 2.918, 24.608], [2.203, 0.477, 24.558], [0.455, 1.769, 24.186], [0.459, 0.515, 22.602], [9.09, 3.302, 18.932], [9.211, 9.606, 23.088], [9.209, 0.478, 24.56], [0.454, 3.241, 22.799], [3.956, 7.017, 24.184], [4.103, 6.282, 14.327], [7.697, 0.376, 16.0], [5.706, 8.167, 24.611], [7.536, 5.949, 20.49], [5.702, 0.476, 24.544], [10.45, 8.556, 19.792], [7.464, 0.51, 22.602], [2.207, 4.354, 23.08], [9.149, 4.476, 20.929], [2.308, 4.758, 20.899], [1.282, 7.189, 20.144], [5.832, 3.221, 19.355], [5.791, 9.768, 21.044], [9.202, 4.352, 23.082], [7.442, 5.763, 22.602], [0.426, 5.428, 20.302], [4.002, 0.239, 20.476], [1.654, 1.843, 17.284], [5.699, 4.357, 23.084], [2.208, 2.919, 24.609], [6.67, 10.13, 18.608], [2.206, 8.169, 24.61], [4.025, 9.47, 19.026], [9.17, 7.024, 20.275], [7.304, 2.071, 18.471], [7.461, 8.487, 22.799], [2.677, 1.844, 20.3], [5.701, 5.725, 24.562], [9.214, 9.76, 20.907], [3.944, 0.508, 22.597], [2.116, 9.987, 21.055], [5.707, 9.598, 23.081], [5.699, 2.917, 24.609], [2.002, 4.578, 17.714], [3.957, 8.484, 22.791], [5.914, 7.031, 19.881], [3.951, 1.768, 24.178], [5.942, 0.923, 17.102], [3.953, 3.231, 22.783], [5.684, 4.626, 20.971], [7.455, 7.016, 24.186], [0.459, 8.487, 22.789], [0.461, 5.764, 22.597], [7.449, 3.237, 22.789], [0.664, 1.187, 20.627], [0.459, 7.021, 24.18], [2.208, 9.605, 23.082], [3.96, 5.76, 22.6], [5.463, 8.328, 18.321], [5.779, 1.769, 20.671], [3.508, 6.826, 18.839], [7.452, 1.771, 24.18], [9.211, 8.167, 24.611], [4.179, 4.405, 18.924], [9.125, 1.72, 20.291], [7.529, 6.186, 13.064], [10.043, 9.896, 13.282], [2.596, 2.931, 18.64], [10.104, 5.082, 18.443], [8.733, 9.121, 16.623], [9.462, 5.917, 15.731], [8.361, 5.071, 14.389], [9.589, 3.1, 16.821], [2.107, 6.353, 16.033], [7.323, 8.137, 17.231], [1.599, 6.453, 13.449], [6.491, 8.322, 14.748], [9.01, 1.741, 15.485], [0.616, 3.043, 19.618], [7.402, 4.551, 19.02], [0.173, 4.536, 11.963], [1.965, 9.873, 16.657], [9.48, 8.854, 14.963], [0.862, 4.212, 14.526], [10.351, 1.043, 14.54], [6.115, 2.499, 15.857], [3.616, 5.801, 17.213], [5.925, 6.932, 13.926], [4.293, 4.27, 16.274], [4.908, 7.044, 16.805], [6.901, 0.596, 11.718]]}, "structure_after_r2SCAN": {"cell_angstrom": [10.5, 10.5, 30.0], "elements": "Si Si O O O Si O Si Si O O Si O O Si O O O O O O Si O O Si Si Si Si O O O Si O O O O Si O Si O O O O O Si O O O Si O O Si O Si O O Si O O O Si O Si O O O O O Si O Si O O O O Hf O Hf O Hf O O Hf O Hf Hf O O Hf O O O Hf O Hf O Hf O O O Hf O Hf O Hf Hf O Hf O O O O O O O O O O O O Hf O O O O Hf Hf O O Hf O O O Hf Hf Hf O Hf O O Hf O O O O Sn Sn O Nb O Sn O O O O O Nb O O O O O O O O Nb Nb O O Sn", "tags": "01101100010001111011011010111101100111011111110010010011101000001100010021211111222212222112121221111122111221211121212122121212122221222111221111111111111111111111111111", "positions_angstrom": [[5.265, 9.789, 6.444], [7.518, 5.803, 9.479], [3.671, 1.956, 12.261], [4.364, 3.748, 6.849], [10.145, 8.58, 17.842], [4.12, 0.611, 13.033], [2.082, 4.79, 7.5], [4.171, 7.804, 8.458], [0.012, 1.104, 7.171], [4.272, 8.083, 10.03], [4.382, 6.175, 8.177], [0.307, 8.926, 6.18], [2.952, 1.602, 7.654], [1.581, 8.768, 10.563], [0.198, 7.986, 10.844], [1.06, 0.253, 12.173], [1.027, 10.602, 18.903], [5.263, 8.869, 7.822], [3.513, 9.85, 12.209], [2.812, 4.363, 12.396], [6.665, 4.502, 8.97], [5.741, 8.165, 10.741], [1.795, 2.931, 9.395], [0.81, 10.486, 6.283], [2.844, 6.99, 14.458], [8.231, 9.89, 6.416], [4.151, 3.49, 12.322], [1.436, 4.88, 13.048], [6.465, 9.588, 10.487], [3.091, 8.566, 14.696], [0.596, 0.721, 8.669], [3.43, 9.885, 15.586], [5.722, 0.578, 13.088], [3.448, 6.298, 5.808], [4.139, 8.991, 5.518], [10.223, 8.165, 12.37], [2.205, 10.07, 11.271], [7.106, 2.313, 10.687], [2.056, 1.378, 8.987], [5.543, 7.894, 12.305], [9.404, 8.411, 9.949], [5.09, 3.632, 13.639], [8.601, 5.291, 10.591], [6.661, 5.139, 15.092], [10.206, 5.122, 10.477], [8.552, 0.404, 12.693], [1.498, 8.148, 5.389], [10.365, 4.466, 8.976], [1.178, 0.522, 17.319], [6.758, 9.815, 5.758], [2.825, 8.132, 7.599], [6.052, 3.279, 9.898], [8.307, 6.558, 8.269], [2.994, 7.885, 5.992], [6.58, 6.925, 10.141], [2.79, 0.507, 10.083], [5.62, 3.868, 15.14], [8.932, 0.849, 6.808], [0.548, 6.486, 10.382], [9.318, 9.075, 5.49], [3.603, 5.219, 7.069], [0.397, 2.699, 7.061], [4.455, 2.186, 7.456], [5.073, 0.924, 6.619], [5.02, 3.893, 11.01], [3.516, 0.622, 14.545], [5.297, 2.321, 8.855], [10.45, 8.149, 7.598], [1.056, 3.74, 8.169], [8.62, 3.182, 14.243], [9.045, 8.014, 8.427], [8.076, 9.159, 7.85], [2.5, 5.823, 24.433], [4.86, 9.957, 16.4], [9.495, 5.823, 24.43], [0.586, 4.874, 16.377], [4.745, 1.977, 18.236], [4.308, 5.896, 20.353], [10.098, 0.544, 16.909], [7.656, 0.549, 20.233], [9.489, 3.014, 24.489], [2.494, 0.573, 24.439], [0.746, 1.865, 24.067], [0.75, 0.611, 22.484], [9.317, 3.383, 18.813], [9.502, 9.702, 22.97], [9.5, 0.574, 24.441], [0.746, 3.338, 22.681], [4.248, 7.113, 24.065], [4.282, 6.33, 14.204], [7.867, 0.441, 15.918], [5.997, 8.263, 24.492], [7.846, 6.04, 20.379], [5.993, 0.573, 24.426], [10.768, 8.65, 19.699], [7.755, 0.606, 22.483], [2.498, 4.451, 22.962], [9.419, 4.567, 20.82], [2.597, 4.843, 20.79], [1.584, 7.237, 19.936], [6.09, 3.303, 19.261], [6.07, 9.861, 20.919], [9.493, 4.448, 22.964], [7.733, 5.859, 22.483], [0.707, 5.501, 20.165], [4.266, 0.351, 20.348], [1.899, 1.958, 17.174], [5.99, 4.453, 22.966], [2.5, 3.015, 24.49], [6.984, 10.163, 18.453], [2.498, 8.265, 24.491], [4.34, 9.597, 18.902], [9.477, 7.125, 20.215], [7.532, 2.144, 18.356], [7.752, 8.584, 22.68], [2.904, 1.944, 20.217], [5.993, 5.821, 24.444], [9.528, 9.874, 20.8], [4.235, 0.604, 22.478], [2.396, 10.044, 20.925], [5.998, 9.694, 22.962], [5.99, 3.013, 24.49], [2.209, 4.715, 17.715], [4.248, 8.58, 22.672], [6.198, 7.105, 19.812], [4.242, 1.864, 24.059], [6.118, 0.954, 17.016], [4.244, 3.327, 22.665], [5.956, 4.703, 20.86], [7.747, 7.112, 24.067], [0.75, 8.584, 22.67], [0.752, 5.86, 22.478], [7.74, 3.333, 22.671], [0.894, 1.281, 20.521], [0.75, 7.117, 24.061], [2.499, 9.701, 22.964], [4.252, 5.856, 22.481], [5.687, 8.323, 18.219], [6.07, 1.852, 20.569], [3.868, 6.955, 18.716], [7.743, 1.867, 24.061], [9.502, 8.263, 24.493], [4.446, 4.505, 18.802], [9.362, 1.82, 20.183], [7.722, 6.333, 13.042], [10.128, 9.916, 13.244], [2.831, 3.028, 18.556], [10.299, 5.18, 18.341], [8.858, 9.207, 16.618], [9.646, 5.974, 15.627], [8.538, 5.128, 14.292], [9.811, 3.197, 16.732], [2.302, 6.405, 15.943], [7.549, 8.068, 17.214], [1.75, 6.485, 13.375], [6.696, 8.428, 14.743], [9.176, 1.825, 15.437], [0.853, 3.135, 19.514], [7.653, 4.63, 18.922], [0.209, 4.587, 11.975], [2.124, 9.967, 16.552], [9.642, 8.944, 14.98], [1.029, 4.243, 14.486], [10.454, 1.107, 14.437], [6.266, 2.54, 15.789], [3.843, 5.866, 17.097], [6.118, 7.062, 13.882], [4.437, 4.306, 16.171], [5.142, 7.08, 16.636], [6.996, 0.582, 11.611]]}, "run_times": ["melt and quench of 2 cells with the learned potential PET-MAD, 64 runs (170 atoms): 2,131 to 8,545 s each on 4 vCPUs (AMD EPYC, Intel Xeon).", "r²SCAN relaxation, 128 runs (170 atoms): 104 to 881 s each on 16 vCPUs (AMD EPYC, Intel Xeon).", "HSE06 single point, 3 runs (170 atoms): 659 to 1,040 s each on 16 vCPUs (AMD EPYC, Intel Xeon)."]}